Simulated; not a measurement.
{"formula": "Sr2GaSnS5", "space_group": "Cmc2_1", "property": "plasma frequency and Fermi velocity", "method": {"name": "r²SCAN", "program": "The DFT code and BoltzTraP2 26.3.1", "known_error": "In our tests on 28 metals, its plasma frequencies missed the measured ones by 13% in the median and were mostly too high, most of all in the magnets Fe and FeSn, at 1.7 and 2.6 times the measured."}, "notes": ["BoltzTraP2 interpolated the bands from 273 irreducible k-points. The sums over the Fermi surface are at 300 K, without spin–orbit coupling. The plasma frequency is Drude's, unscreened. All electrons are taken to have one mean free path λ, which isn't calculated. Correlations that make electrons heavier are left out."], "values": {"plasma_frequency_eV": 1.76, "rms_fermi_velocity_1e5_m_per_s": 2.63, "resistivity_times_mean_free_path_1e-16_ohm_m2": 44.2, "lowest_plasma_frequency_eV": 1.34, "highest_plasma_frequency_eV": 2.27, "resistivity_times_mean_free_path_along_best_axis_1e-16_ohm_m2": 25.2, "resistivity_times_mean_free_path_along_worst_axis_1e-16_ohm_m2": 74.5}, "structure": {"cell": {"a": 3.917, "b": 17.713, "c": 12.367}, "sites": [["Sr", "4a", 0, 0.1116, 0], ["Sr", "4a", 0, 0.1269, 0.3598], ["Ga", "4a", 0, 0.4439, 0.248], ["Sn", "4a", 0, 0.2114, 0.6501], ["S", "4a", 0, 0.0391, 0.6467], ["S", "4a", 0, 0.2851, 0.004], ["S", "4a", 0, 0.319, 0.3046], ["S", "4a", 0, 0.3528, 0.6767], ["S", "4a", 0, 0.4965, 0.907]], "relaxed_in": "r²SCAN", "starting_structure": "a calculated one from the Alexandria database"}, "ground_state": {"method": "r²SCAN", "program": "dft", "energy_above_hull_meV_per_atom": 66, "magnetic_order": "none"}, "notes_on_the_results": {"notes": ["The plasma frequency is 2.27 eV along a, 1.52 along c and 1.34 along b, with a root mean square of 1.76. On their own k-mesh, these sums have 0.41 states per eV and atom at the Fermi level.", "The resistivity times λ is 25.2 × 10⁻¹⁶ Ω m² along a, 68.0 along c and 74.5 along b, with a harmonic mean of 44.2."]}, "run_times": {"this_property": ["r²SCAN single point with band energies, 5 runs (18 atoms, 120 k-points): from 25 s (bands at 48 k-points) to 89 s (bands at 320 k-points) on 16 vCPUs (AMD EPYC), summing to 4.6 min.", "BoltzTraP2, band interpolation and Boltzmann transport, 3 runs (18 atoms, 2 bands): from 2 s (48 irreducible k-points) to 3 s (273 irreducible k-points) on 4 vCPUs (AMD EPYC), summing to 8 s.", "Together these used 74 vCPU-minutes."]}}